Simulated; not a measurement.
{"guest": "F", "face": "PtSi(011)", "about": "F on the face and between the atoms under it. That bears on whether it gathers at the face of a growing film of PtSi, or is buried in it. The face was cut from the crystal with a = 5.66, b = 3.63, c = 5.97 Å, with Si outermost.", "coverage": "8 F atoms in the cell, or 10.1 on each nm². One goes under the face while the others stay on their sites.", "method": "Plane-wave PAW DFT in VASP 6.6.1, with its usual datasets at 450 eV. rev-vdW-DF2 made the structures, from the proposals of the learned potential PET-MAD. RPBE, BEEF-vdW and r²SCAN+rVV10 are single points on those, with all lengths scaled to each one's own lattice. The face is an ideal one, in a small cell with no other defect, and energies are electronic unless they say otherwise. The slab is Pt32Si32, 11.3 Å thick with its lowest 20 atoms held, in a cell of 0.79 nm² by 24.9 Å. Its k-mesh is 3×3 for structures and 4×4 shifted for energies, which are extrapolated from a Gaussian smearing of 0.2 eV, and have a dipole correction. The slab's runs have no spin, and each state was tested for a magnet from one start in rev-vdW-DF2. As the clean slab relaxed, an atom moved by 0.34 Å from the ideal cut. Against rev-vdW-DF2's, lengths are +0.7% in RPBE, +0.5% in BEEF-vdW, -0.5% in r²SCAN+rVV10. A depth is measured from the surface that a ball of radius 4 Å traces as it rolls over the film's nuclei. An atom is on the face where that is negative, shallow down to 2.37 Å, and deep from there to 4.73 Å.", "search": "PET-MAD relaxed 64 layers on the lone atom's sites, and DFT 4 of them. The layer is the lowest whose atoms all stay apart and on the face. It was then lowered by 1 move of a single atom to a better site on the face. The atom that goes under is PET-MAD's most weakly bound, among those whose removal moves no other by over 0.9 Å, if there are any. PET-MAD relaxed 480 starts of that atom, on the face and under it, and found 44 minima that leave the other atoms on their sites. DFT relaxed the lowest few of each zone, and also started in up to three shallow holes where PET-MAD has no minimum. A zone's state is the lowest that ended there. Any structure in which whole planes of the film had slid was set aside, even if lower, since these values are for the unfaulted film. PET-MAD then tried 96 bands between near minima, and 48 pushes of the atom. A top is the highest saddle that DFT converged on the lowest route that was found between two states, and was followed down on both sides. A route may begin at any site on the face whose depth is less than −0.8 Å, since moves along the face are taken to be easier. A lower state or route may exist, and a hop this near the face needn't have the bulk's barrier. Last, as a test, each buried state with a film atom over 0.6 Å off its clean site was shaken at random, by about 0.08 Å an atom, and relaxed again. One such shake can miss an unstable state.", "known_errors": ["Our check against measurements, mostly quoted ones, had only lone atoms in pure metals, with no halogen and only two on a lattice site. It added the interstitials' zero-point energies. For the deepest H's energy against the enthalpy of solution in the bulk, in 14 cases (H), rev-vdW-DF2 was off by a mean 0.11 eV (24% of their mean size), and by 21% in the changes between them, which met our mark. The first figure is 42% in RPBE, 52% in BEEF-vdW and 23% in r²SCAN+rVV10. For the face's state against the deepest, beside the enthalpy of segregation, in 15 cases (C, S, Si and H), rev-vdW-DF2 was off by a mean 0.29 eV (23% of their mean size), and by 56% in the changes between them, which missed our mark. The first figure is 25% in RPBE, 25% in BEEF-vdW and 30% in r²SCAN+rVV10. Those on a lattice site were off by 0.70 eV (50%) and 0.75 eV (79%), against measurements that we had marked beforehand as weak.", "For the barriers against measured ones, most of which are of diffusion in the bulk and were set beside the inner hop's, in 15 cases (C, H, N and O), rev-vdW-DF2 was off by a mean 0.24 eV (18% of their mean size), and by 34% in the changes between them, which missed our mark. The first figure is 17% in RPBE, 19% in BEEF-vdW and 19% in r²SCAN+rVV10.", "In random samples, the differences between a case's states and tops moved by a mean 0.01 eV (1% of their mean size) and at most 0.10 eV, in 174 cases, with two more k-points each way in rev-vdW-DF2. Lone atoms' formation energies then moved by a mean 0.01 eV (1% of their mean size) and at most 0.14 eV, in 171 cases. The Bader charges' grid wasn't tested.", "Our DFT code, a second code with its own datasets, differed on the energies between states and tops by a mean 0.02 eV (1% of their mean size) and at most 0.14 eV, in 122 cases, and in r²SCAN+rVV10 by a mean 0.02 eV (1% of their mean size) and at most 0.15 eV, in 122 cases. It didn't repeat the formation energies.", "On lattice sites, a larger slab moved those differences in rev-vdW-DF2 by a mean 0.11 eV (13% of their mean size) and at most 0.53 eV, in 18 cases, and the formation energies by a mean 0.09 eV (5% of their mean size) and at most 0.59 eV, in 20 cases.", "Between the atoms, a larger slab moved those differences in rev-vdW-DF2 by a mean 0.08 eV (4% of their mean size) and at most 0.37 eV, in 9 cases, and the formation energies by a mean 0.05 eV (4% of their mean size) and at most 0.20 eV, in 9 cases.", "With three times the starts, on the same potential, 1 of 119 states and 1 of 15 tops were new or over 0.05 eV lower."], "states": {"on the face": {"mean_formation_energy_eV": {"from": "HF less ½ H2, in the gas", "rev-vdW-DF2": -1.23, "RPBE": -1.03, "BEEF-vdW": -1.25, "r²SCAN+rVV10": -1.42, "range": "0.39 eV, 32% of their mean size", "signs": "agree"}, "in_rev-vdW-DF2": {"depth_Å": -1.61, "height_over_the_clean_face's_outermost_atoms_Å": 1.43, "nearest_neighbours_Å": {"Si": [1.61]}, "nearest_other_guest_Å": 2.91, "bader_charge_e": -0.81, "largest_move_of_a_film_atom_Å": 2.04, "strain_energy_of_the_film_without_its_guests_on_the_structures_mesh_eV": 2.86, "wavenumbers_cm-1": "105 160 653", "it_and_its_neighbours_Å": "F 0.00 0.00 1.43; Si -0.13 0.10 -0.17; F -4.46 1.82 1.73; F -1.99 2.45 1.78; F 3.23 -0.59 1.11; F 2.60 -2.90 1.50; F 2.46 3.76 1.12; F -2.44 -4.05 1.55; F -2.78 0.03 2.30"}}, "shallow": {"in_rev-vdW-DF2": {"depth_Å": 1.63, "height_over_the_clean_face's_outermost_atoms_Å": -2.46, "nearest_neighbours_Å": {"Si": [1.75]}, "nearest_other_guest_Å": 4.58, "bader_charge_e": -0.86, "largest_move_of_a_film_atom_Å": 1.88, "strain_energy_of_the_film_without_its_guests_on_the_structures_mesh_eV": 3.53, "wavenumbers_cm-1": "160 235 457", "it_and_its_neighbours_Å": "F 0.00 0.00 -2.46; Si -0.19 -0.36 -0.76; F -3.47 -2.46 2.40; F -1.18 -1.80 1.58; F 2.53 3.71 1.22; F 2.49 1.36 1.82; F 3.19 -1.61 1.44; F -4.01 0.18 1.41; F -1.87 -4.27 1.77"}}, "deep": {"in_rev-vdW-DF2": {"depth_Å": 4.37, "height_over_the_clean_face's_outermost_atoms_Å": -5.12, "nearest_neighbours_Å": {"Si": [1.63]}, "nearest_other_guest_Å": 6.95, "bader_charge_e": -0.9, "largest_move_of_a_film_atom_Å": 2.05, "strain_energy_of_the_film_without_its_guests_on_the_structures_mesh_eV": 4.6, "wavenumbers_cm-1": "159 259 629", "it_and_its_neighbours_Å": "F 0.00 0.00 -5.12; Si 0.12 -0.11 -6.74; F -1.56 -0.26 2.53; F 0.82 0.36 1.78; F -2.73 -2.94 1.29; F 3.83 3.54 1.74; F -3.59 1.40 1.34; F -1.45 2.54 1.81; F 0.03 -2.08 1.88"}}}, "barriers": {"rates": "By transition-state theory for one atom, at kT/h over the highest in free energy of the top and the two states, with no tunnelling or count of equivalent paths. Only that atom vibrates, harmonically and as in rev-vdW-DF2, with modes under 50 cm⁻¹ raised to that. At a top it has the two modes across its own motion.", "°C": [200, 300, 400], "from the face to the shallow state": {"route": "PET-MAD's route has 13 saddles, of which DFT tried the highest 4.", "methods_in_which_the_top_lies_under_a_state_so_that_the_barrier_is_only_the_rise": ["RPBE", "BEEF-vdW"], "inward": {"rev-vdW-DF2_zero_point_change_to_the_top_eV": -0.01, "rev-vdW-DF2_prefactor_at_300_°C_per_s": "2.5e+12"}, "outward": {"no_single_barrier_or_rate": "On PET-MAD the route passes a minimum 2.9 eV under this state, at a depth of -1.6 Å, from which it has to climb 2.8 eV. If it is that deep, it would hold the atom, and the top's height wouldn't give the time that this way takes.", "top_over_this_state_eV": {"rev-vdW-DF2": 0.13, "RPBE": -0.31, "BEEF-vdW": -0.21, "r²SCAN+rVV10": 0.23, "range": "0.54 eV, 245% of their mean size"}}, "top_in_rev-vdW-DF2": {"depth_Å": 2.1, "height_over_the_clean_face's_outermost_atoms_Å": -2.42, "nearest_neighbours_Å": {"Si": [1.71]}, "nearest_other_guest_Å": 4.84, "bader_charge_e": -0.88, "largest_move_of_a_film_atom_Å": 2.08, "strain_energy_of_the_film_without_its_guests_on_the_structures_mesh_eV": 5.29, "wavenumbers_cm-1": "220 493", "it_and_its_neighbours_Å": "F 0.00 0.00 -2.42; Si -0.39 0.06 -0.76; F -3.74 -3.18 1.80; F -1.84 -1.44 1.82; F 1.80 3.33 1.82; F 0.24 1.39 2.25; F 4.43 -0.44 1.38; F -4.43 2.02 1.65; F -1.38 -3.85 2.51"}, "minima_on_its_two_sides_in_rev-vdW-DF2": {"outer": {"is": "with one of the film's atoms moved by over 1.5 Å", "depth_Å": 2.03, "eV_against_the_top_on_the_structures_mesh": -0.05}, "inner": {"is": "with a further guest on another site", "depth_Å": 1.98, "eV_against_the_top_on_the_structures_mesh": -0.17}}}, "from the shallow state to the deep state": "Unknown, which doesn't show that it's high. The search with the potential found no route."}, "doubts": ["Some of these results are doubtful; see the notes after them."], "notes_on_the_results": {"doubts": ["The layer has rebuilt the face, with one of the film's atoms 2.0 Å off its clean site. The film's sites are counted from that form, and other such forms may be lower.", "The state on the face isn't the lowest that was found. A structure with one of the film's atoms moved by over 1.5 Å lies 0.77 eV lower, in rev-vdW-DF2 on the structures' mesh, and such structures weren't sought for themselves.", "The shallow state isn't the lowest that was found. A structure with one of the film's atoms moved by over 1.5 Å lies 0.28 eV lower, in rev-vdW-DF2 on the structures' mesh, and such structures weren't sought for themselves.", "The deep state isn't the lowest that was found. A structure with one of the film's atoms moved by over 1.5 Å lies 0.32 eV lower, in rev-vdW-DF2 on the structures' mesh, and such structures weren't sought for themselves.", "The top before the shallow state has a minimum on its inner side that lies 0.08 eV under that side's state, so the barrier from there is that much higher."]}, "run_times": ["rev-vdW-DF2 single points on a crystal at several volumes in VASP (8 atoms): 790 s on 16 vCPUs (AMD EPYC).", "RPBE single points on a crystal at several volumes in VASP (8 atoms): 208 s on 16 vCPUs (AMD EPYC).", "BEEF-vdW single points on a crystal at several volumes in VASP (8 atoms): 862 s on 16 vCPUs (AMD EPYC).", "r²SCAN+rVV10 single points on a crystal at several volumes in VASP (8 atoms): 845 s on 16 vCPUs (AMD EPYC).", "a search with the learned potential PET-MAD, 10 runs (64 to 72 atoms): 25 to 7,094 s each on 16 vCPUs (AMD EPYC, Intel Xeon).", "rev-vdW-DF2 relaxation of a slab in VASP, with the learned potential PET-MAD choosing the steps, 26 runs (64 to 72 atoms): 384 to 3,218 s each on 16 vCPUs (AMD EPYC, Intel Xeon).", "rev-vdW-DF2 single point on a slab in VASP, with Bader's charges by critic2, 9 runs (64 to 72 atoms): 338 to 763 s each on 16 vCPUs (AMD EPYC, Intel Xeon).", "RPBE, BEEF-vdW and r²SCAN+rVV10 single points on a slab in VASP, 5 runs (64 to 72 atoms): 1,931 to 3,775 s each on 16 vCPUs (AMD EPYC, Intel Xeon).", "rev-vdW-DF2 test for spin in VASP (64 atoms): 1,245 s on 16 vCPUs (AMD EPYC).", "rev-vdW-DF2 test for spin, force constants of a guest, and single point without it in VASP, 4 runs (72 atoms): 1,805 to 3,213 s each on 16 vCPUs (AMD EPYC, Intel Xeon).", "rev-vdW-DF2 search for a saddle in VASP, with the learned potential PET-MAD choosing the steps, 4 runs (72 atoms): 1,742 to 2,501 s each on 16 vCPUs (AMD EPYC).", "rev-vdW-DF2 relaxations from a saddle's two sides in VASP, with the learned potential PET-MAD choosing the steps (72 atoms): 1,444 s on 16 vCPUs (AMD EPYC).", "rev-vdW-DF2 relaxation of a molecule, and its single points in four functionals, in VASP, 2 runs (2 atoms): 132 to 278 s each on 16 vCPUs (AMD EPYC, Intel Xeon)."]}